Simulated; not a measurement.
{"formula": "Ba3PtAl10O20", "space_group": "C2/m", "property": "Seebeck coefficient against doping and temperature", "of": {"carriers": "electrons"}, "method": {"name": "Boltzmann equation at a constant relaxation time, on HSE06's bands with spin–orbit coupling, as our own script fitted them to its levels and r²SCAN's", "program": "The DFT code and BoltzTraP2 26.3.1", "known_error": "In our only tests with gaps over 1 eV in r²SCAN, on three oxides and TiCoSb, whose gaps reach 2.2 eV, it fell short of all 14 measured coefficients, typically by a third. Our checks add no k-points between the lines that a note describes, so a value can occasionally be off by several times what they show, above all where many bands cross near an edge, as in a supercell."}, "notes": ["Each mass is that of one parabolic band with as many electrons and the same conductivity or Seebeck coefficient.", "The values without an axis are for grains of all orientations side by side. In so low a symmetry the axes are the conductivity's principal ones, which are found anew at each doping and temperature.", "While one sign of carrier conducts, the coefficient depends on how the relaxation time changes with energy, and not on its length. The second set of values has scattering in proportion to the density of states, which in doped crystals missed measurements by more, nearly always falling short, and sometimes had the wrong sign.", "Doping only moves the Fermi level in the static crystal's bands, which is crude at 10²¹ per cm³. Phonon drag and polarons are left out, and whether the crystal can be so doped or so heated isn't calculated.", "The remaining notes are on the crystal's structure and ground state.", "In our tests on compounds of Rh, Ir, Pd, Pt or Au with oxygen or a halogen, the gap in r²SCAN was typically 30 to 50% narrower than HSE06's, which may itself be too wide."], "caution": "Some of these results are doubtful; see the notes after them.", "values": {"net_doping_per_cm3": [1e+18, 1e+19, 1e+20, 1e+21], "seebeck_coefficient_microvolt_per_K": {"300 K": [-737, -538, -338, -124], "600 K": [-762, -563, -364, -160], "900 K": [-800, -602, -404, -208]}, "seebeck_coefficient_with_scattering_by_density_of_states_microvolt_per_K": {"300 K": [-754, -556, -356, -146], "600 K": [-816, -618, -419, -227], "900 K": [-876, -678, -480, -287]}, "seebeck_coefficient_by_axis_microvolt_per_K": {"best conducting": {"300 K": [-735, -537, -337, -122], "600 K": [-752, -553, -354, -146], "900 K": [-781, -582, -384, -184]}, "second": {"300 K": [-740, -542, -342, -127], "600 K": [-761, -563, -364, -159], "900 K": [-798, -599, -401, -205]}, "third": {"300 K": [-735, -536, -336, -121], "600 K": [-784, -586, -388, -193], "900 K": [-841, -642, -445, -254]}}, "conductivity_over_relaxation_time_1e18_per_ohm_m_s": {"300 K": [0.00039, 0.0039, 0.039, 0.32], "600 K": [0.00023, 0.0023, 0.022, 0.19], "900 K": [0.00019, 0.0019, 0.019, 0.17]}, "conductivity_over_relaxation_time_by_axis_1e18_per_ohm_m_s": {"best conducting": {"300 K": [0.00057, 0.0057, 0.056, 0.46], "600 K": [0.00032, 0.0032, 0.031, 0.26], "900 K": [0.00024, 0.0024, 0.024, 0.21]}, "second": {"300 K": [0.00039, 0.0039, 0.038, 0.32], "600 K": [0.00023, 0.0023, 0.022, 0.19], "900 K": [0.00019, 0.0019, 0.018, 0.17]}, "third": {"300 K": [0.00022, 0.0022, 0.022, 0.18], "600 K": [0.00014, 0.0014, 0.013, 0.12], "900 K": [0.00013, 0.0013, 0.013, 0.13]}}, "fermi_level_above_the_conduction_band_bottom_eV": {"300 K": [-0.2, -0.14, -0.08, -0.01], "600 K": [-0.42, -0.3, -0.18, -0.05], "900 K": [-0.64, -0.46, -0.28, -0.09]}, "conductivity_mass_in_electron_masses": {"300 K": [72, 72, 73, 87], "600 K": [120, 120, 130, 150], "900 K": [150, 150, 150, 170]}, "seebeck_mass_in_electron_masses": {"300 K": [6.6, 6.6, 6.4, 4.7], "600 K": [4.0, 4.0, 3.9, 3.4], "900 K": [3.6, 3.6, 3.6, 3.4]}, "highest_power_factor_over_relaxation_time_1e10_W_per_m_K2_s": {"300 K": 0.67, "600 K": 0.53, "900 K": 0.74}, "doping_at_that_power_factor_per_cm3": {"300 K": 5e+20, "600 K": 6e+20, "900 K": 1e+21}, "seebeck_coefficient_at_that_power_factor_microvolt_per_K": {"300 K": -200, "600 K": -202, "900 K": -208}, "gap_of_these_bands_eV": 4.65}, "structure": {"cell": {"a": 15.602, "b": 11.342, "c": 5.053, "beta": 108.05}, "sites": [["Ba", "2a", 0, 0, 0], ["Ba", "4i", 0.2771, 0, 0.2565], ["Pt", "2b", 0, 0.5, 0], ["Al", "4h", 0, 0.3642, 0.5], ["Al", "8j", 0.1358, 0.2862, 0.1639], ["Al", "8j", 0.1471, 0.1399, 0.6602], ["O", "4i", 0.1068, 0, 0.5323], ["O", "4i", 0.4361, 0, 0.5933], ["O", "8j", 0.0702, 0.3741, 0.8804], ["O", "8j", 0.0856, 0.2549, 0.4328], ["O", "8j", 0.1382, 0.1515, 0.9976], ["O", "8j", 0.2385, 0.3562, 0.3082]], "relaxed_in": "r²SCAN", "starting_structure": "a guess, made by putting other elements into another crystal's structure, and relaxing or resizing it with learned potentials"}, "ground_state": {"method": "r²SCAN", "program": "dft", "energy_above_hull_meV_per_atom": 0, "magnetic_order": "none"}, "notes_on_the_results": {"notes": ["The electrons are so heavy that they may hop rather than move in bands, which the calculation assumes.", "The bands are r²SCAN's, corrected by a fit to HSE06's own levels at 36 k-points. Near the edges the fit misses a point that is left out of it by about 1 meV, on average.", "The bands have a gap of 4.65 eV, against a gap of 3.22 eV in r²SCAN with spin–orbit coupling.", "Within 0.3 eV of their bottom, the conduction bands have minima at the zone-boundary point k = (1, 0, −0.5) (one valley) and at the zone-boundary point k = (0, 0, 0.5) (one valley, 0.18 eV higher). Here k is in the reciprocal axes of the conventional cell. Valleys with a barrier of under 15 meV between them count as one. Where two bands cross, the interpolation can make the crossing look like a valley.", "The sums count the calculated bands' states within 1.2 eV of the band edges, with BoltzTraP2's limit on the Fermi function's argument (fd._FD_XMAX) set to 60. For the second set, our script finds the mean squared velocity at each energy in bins of 0.005 meV, on up to eight randomly shifted k-meshes.", "BoltzTraP2 interpolated the bands from 605 k-points that symmetry leaves distinct, and misses further points near the edges by about 1 meV. The crystal's lattice planes lie up to 9.0 Å apart, so each k-point near a band edge was put on a line of 16 across the zone, at right angles to those planes. As a check, the sums were repeated with lines of half as many, with other random shifts. That changes the given tables of Seebeck coefficients and conductivities by 1% or less, with a coefficient's size taken as at least 86 μV/K and at most 500.", "The highest power factor is sought among the dopings of 10¹⁷ to 10²¹ per cm³ that give the coefficient the carriers' own sign, and leave the Fermi level within 0.5 eV of the gap. At 900 K it is still rising at one of those limits."]}, "run_times": {"this_property": ["r²SCAN+SOC single point with band energies, 5 runs (34 atoms, 24 k-points): from 15 s (bands at 6 k-points) to 81 s (bands at 48 k-points) on 16 vCPUs, summing to 3.8 min.", "Gaussian-process model of a hybrid's correction to the bands, 3 runs: 1 to 2 s each on 4 vCPUs (AMD EPYC), summing to 4 s.", "HSE06+SOC single point with band energies, 4 runs (34 atoms, 12 k-points, light settings): from 1.7 min to 3.6 min (both of those: bands at 6 k-points) on 32 vCPUs (Intel Xeon), summing to 10 min.", "r²SCAN+SOC single point with band energies, 7 runs (34 atoms, 24 k-points): from 88 s (bands at 74 k-points) to 8.6 min (bands at 73 k-points) on 16 vCPUs (Intel Xeon), summing to 24 min.", "BoltzTraP2, band interpolation and Boltzmann transport, 2 runs (34 atoms, 7 bands): 11 s (245 irreducible k-points) and 13 s (605 irreducible k-points) on 4 vCPUs (AMD EPYC).", "BoltzTraP2, band interpolation and search for valleys (34 atoms, 7 bands, 98 irreducible k-points): 3 s on 4 vCPUs (AMD EPYC).", "Together these used 13 vCPU-hours."]}}